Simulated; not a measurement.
{"formula": "C11H20PPd", "space_group": "P-1", "property": "band gap", "method": {"name": "HSE06, without phonons or spin–orbit coupling, but for the values that name the coupling", "program": "dft", "known_error": ""}, "notes": ["Coordinates of k are in the reciprocal axes of the conventional cell."], "values": {"band_gap_eV": 3.26, "gap_type": "indirect", "valence_top_at": "zone-boundary point k = (0.5, 0.5, 0.5)", "conduction_bottom_at": "zone-boundary point k = (0, 0, 0.5)", "least_direct_gap_eV": 3.34, "least_direct_gap_at": "zone-boundary point k = (0, 0, 0.5)", "band_gap_with_spin_orbit_eV": 3.25}, "structure": {"cell": {"a": 8.194, "b": 8.303, "c": 9.5, "alpha": 87.48, "beta": 75.89, "gamma": 63.05}, "sites": [["Pd", "2i", 0.077, 0.0467, 0.0919], ["C", "2i", 0.0314, 0.38, 0.3184], ["C", "2i", 0.026, 0.2798, 0.964], ["C", "2i", 0.0699, 0.1651, 0.8378], ["C", "2i", 0.1018, 0.8007, 0.1974], ["C", "2i", 0.161, 0.6013, 0.5972], ["C", "2i", 0.1786, 0.6141, 0.9949], ["C", "2i", 0.2538, 0.6616, 0.0906], ["C", "2i", 0.2517, 0.0234, 0.4011], ["C", "2i", 0.4158, 0.1636, 0.1566], ["C", "2i", 0.4238, 0.8375, 0.3606], ["C", "2i", 0.4859, 0.2448, 0.2549], ["P", "2i", 0.1963, 0.1481, 0.24], ["H", "2i", 0.0173, 0.4672, 0.2277], ["H", "2i", 0.0952, 0.4228, 0.3882], ["H", "2i", 0.1098, 0.8259, 0.3056], ["H", "2i", 0.1206, 0.3291, 0.9841], ["H", "2i", 0.1266, 0.0085, 0.458], ["H", "2i", 0.1508, 0.6765, 0.4997], ["H", "2i", 0.2094, 0.0885, 0.7672], ["H", "2i", 0.2212, 0.6523, 0.6644], ["H", "2i", 0.2578, 0.5191, 0.8997], ["H", "2i", 0.2599, 0.4596, 0.5618], ["H", "2i", 0.2712, 0.1055, 0.4765], ["H", "2i", 0.4028, 0.6095, 0.0848], ["H", "2i", 0.3909, 0.2433, 0.0622], ["H", "2i", 0.3884, 0.3875, 0.2875], ["H", "2i", 0.3769, 0.7648, 0.8031], ["H", "2i", 0.4195, 0.7677, 0.2678], ["H", "2i", 0.4304, 0.7513, 0.4512], ["H", "2i", 0.4446, 0.1511, 0.6692], ["H", "2i", 0.5042, 0.1727, 0.3534], ["H", "2i", 0.4756, 0.973, 0.8874]], "relaxed_in": "r²SCAN+rVV10", "starting_structure": "a measured one from the Crystallography Open Database"}, "ground_state": {"method": "r²SCAN+rVV10", "program": "dft", "energy_above_hull_meV_per_atom": 128, "band_gap_eV": 2.41, "magnetic_order": "none"}, "notes_on_the_results": {"notes": ["The gap with spin–orbit coupling is HSE06's, less the 0.01 eV that the coupling takes from the gap in r²SCAN on this structure.", "The remaining notes are on the crystal's structure and ground state.", "Its volume ends 5% smaller than in the measured structure from which it began. The calculation leaves out thermal and zero-point expansion."]}, "run_times": {"this_property": ["HSE06 single point with band energies (66 atoms, 18 k-points, bands at 6 k-points): 24 s on 32 vCPUs (AMD EPYC).", "r²SCAN single point, 2 runs (66 atoms): 7 s (18 k-points) and 20 s (80 k-points) on 16 vCPUs (AMD EPYC).", "r²SCAN single point with band energies, 3 runs (66 atoms, 18 k-points): from 12 s (bands at 15 k-points) to 29 s (bands at 97 k-points) on 16 vCPUs (AMD EPYC), summing to 55 s.", "r²SCAN+SOC single point with band energies (66 atoms, 18 k-points, with a search for the band edges over many further k-points): 27 s on 16 vCPUs (AMD EPYC).", "Together these used 42 vCPU-minutes.", "Of these, the runs added for a study of the band edges with spin–orbit coupling (methods run: r²SCAN, r²SCAN+SOC) used 29 vCPU-minutes.", "A calculation may also rest on runs that weren't added for it."]}}